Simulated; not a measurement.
{"formula": "KPu2F6", "space_group": "I4/mmm", "property": "Bader charges", "method": {"name": "r²SCAN+U (U = 1 eV on Pu), with Bader's analysis of the density", "program": "our DFT code", "known_error": "In our tests on over 100 crystals, our DFT code's and VASP's mean charges of an element differed by 0.01 e in the median, and by about 0.3 e at most, in perchlorates, where our DFT code's match a calculation with all the electrons."}, "notes": ["A Bader charge is not an oxidation state: in a salt it's usually smaller, and in an alloy it also counts how the atoms share the space.", "Our own script averages the atoms' charges, and gives any maximum of the density on a bond between two like atoms of a non-metal or metalloid to those atoms.", "Electrons between the atoms, as in an electride, count as an atom's unless the density has a maximum there.", "The values leave out spin–orbit coupling.", "The remaining notes are on the crystal's structure and ground state.", "The ground state's moments on plutonium are the spins alone, without the orbital moments that spin–orbit coupling brings. The real moments on plutonium, and their order, may be quite different, and in many such metals they vanish.", "r²SCAN+U can choose the wrong magnetic order, or give one to a crystal that really has none."], "caution": "The crystal's structure or ground state is in some doubt; see the notes after the results.", "structure": {"cell": {"a": 4.092, "c": 18.151}, "sites": [["K", "2a", 0, 0, 0], ["Pu", "4e", 0, 0, 0.3358], ["F", "4d", 0, 0.5, 0.25], ["F", "8g", 0, 0.5, 0.0959]], "relaxed_in": "r²SCAN+U (U = 1 eV on Pu)", "starting_structure": "a calculated one from the Alexandria database"}, "values": {"mean_charges_e": {"K": 0.9, "Pu": 2.03, "F": -0.83}, "mean_basin_volumes_Å3": {"K": 18.4, "Pu": 20.1, "F": 15.1}}, "ground_state": {"method": "r²SCAN+U", "program": "our DFT code", "energy_above_hull_meV_per_atom": 22, "magnetic_order": "ferromagnetic", "kind_of_order_is_decided_in_this_method": false}, "notes_on_the_results": {"notes": ["The remaining notes are on the crystal's structure and ground state.", "The lowest calculated mixture of competing phases rests on the fitted energy of Pu, with which that metal's compounds can be off by 1 eV for each of its atoms. Alloys and other metal-rich compounds of Pu are left out in r²SCAN+U, and one of them might lower the mixture.", "The magnetic order is undecided, since the lowest states are too close to rank with confidence.", "An order of the f orbitals strains the crystal by up to 0.8% and shifts atoms by up to 0.02 Å, which is averaged out in the structure that is given.", "The crystal comes out as a metal with its U, which suits insulators: a U favours moments, and an order of charges or orbitals that would open a gap can be missed."]}, "run_times": {"this_property": ["Our DFT code, r²SCAN+U single point with Bader charges (9 atoms, 576 k-points, spin-polarised): 31 s on 16 vCPUs (AMD EPYC)."]}}